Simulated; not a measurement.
{"property": "binding energies and charge levels of a defect pair", "host": "β-Ga₂O₃", "formula": "Ga2O3", "space_group": "C2/m", "defect": "Cl on a site of O next to Zr on a site of Ga", "symbol": "Cl_O–Zr_Ga", "method": "The defects' values and the gaps are calculated by DFT, and not measured. The main ones are the hybrid HSE06's, with PBE0's and r²SCAN's beside them where those were obtained. The program is the DFT code, a plane-wave PAW code, at 420 eV, with one mean-value k-point in each supercell. In every functional the cell is held at r²SCAN's lattice, and the host's sites and the distances between them are r²SCAN's. At each charge r²SCAN relaxed many starts in the small cell (sites, bonds made or broken, spins and random moves), and the best of those in the main cell. HSE06 then relaxed the best few at the charges that might be stable, with further starts where a carrier might settle on one atom. PBE0, whose gap is wider, relaxed HSE06's lowest states again. Charged cells have Kumagai and Oba's correction (Phys. Rev. B 89, 195205), by our own code, with the static permittivity. Band edges are the perfect crystal's in the same functional, a hybrid's from a coarse mesh plus r²SCAN's change to a fine one, and they aren't shifted to the measured gap. As a check of the size, r²SCAN's lowest structures were relaxed again in the large cell. There is no spin–orbit coupling, dispersion term or vibrational energy. Each run's spin is collinear and fixed. Open shells with no net spin were tried only on dangling bonds in a covalent crystal, or where some moments had turned over by themselves. Holes on separate anions were mostly tried only with parallel spins, so their net spin is undecided.", "known_error": "Against 60 measured levels of pairs, most of them in Si and none a deep one in an oxide, this method's HSE06 missed by 0.09 eV on average and by at most 0.42, so close levels or spins may be in the wrong order, and 14 of the 60 came out metastable or at or beyond a band's edge. Against 18 measured binding energies HSE06 missed by 0.21 eV on average and by at most 0.74, nearly always binding too strongly. Other functionals' values weren't checked against measurements. Levels in wide-gap oxides and nitrides are probably less sure, since they move with the share of exact exchange. The large cell moved about 95% of r²SCAN's levels and bindings by 0.09 eV or less, though it tends to move a layered host's further. Searching 61 defects again, with three times the random moves, found a lower state in HSE06 for 5 of them, by 0.2 to 0.5 eV, and at 7 of 183 stable charges.", "definitions": "The two parts are nearest neighbours of their kinds of site, and an interstitial lies beside its partner or on an atom beside it. A binding energy is the separate parts' energy less the pair's, so it's positive where they attract. At a fixed charge the parts share it in the cheapest way that their counted states allow, which may leave a hole (h⁺) or an electron (e⁻) to the crystal. At a given Fermi level each has its own stable charge, and electrons come and go at that level. A neutral defect is the lowest of its neutral state and its charged ones with their carriers given to the crystal, at the band's edge or self-trapped. Each charge has the lowest sites, shape and spin that were found for it, so a level may join states on unlike sites. Levels are thermodynamic. Stable charges, structures and unlabelled values are HSE06's. A level at or just beyond an edge is of a localised state, and may lie inside the real gap, above all where HSE06's is too narrow. Another functional's values are for the same charges, from its own valence band, and may lie outside its own gap. They're left out where no such state was obtained in it, or its lowest isn't counted. A state isn't counted if a carrier has over 30% of its weight spread on the far half of the atoms, so shallow, hydrogen-like levels are missing, and such a donor or acceptor shows as charged across the gap. Nor is one in which the host breaks down at an extreme charge, by joining its anions with more holes than the parts bring or by further atoms leaving their sites, though most that have a milder charge's shape do count, as do most pairs with v_O at +2. Such states weren't searched in full. A state's energy is its cell's less the perfect cell's, with its electrons exchanged at the valence band's top and no reservoir for its atoms. Its nearest atoms are in Å from its middle. An atom's moment is the spin in its share of the cell, which can be a neighbour's dangling bond's. A small v is a vacancy.", "notes_with_values_in_HSE06_unless_they_name_another_method": ["Some of these results are doubtful; see the notes after them."], "band_gap_eV": {"HSE06": 4.18, "PBE0": 4.9, "r2SCAN": 3.03}, "binding_energies": {"at_fixed_charge": [{"reaction": "Cl_O(+1) + Zr_Ga(+1) → Cl_O–Zr_Ga(+2)", "binding_eV": {"HSE06": -0.8, "PBE0": -0.81, "r2SCAN": -0.71, "r2SCAN_in_the_large_cell": -0.7}}], "by_fermi_level_in_HSE06": [{"fermi_level": "the host's own trapped hole's", "reaction": "Cl_O(+1) + Zr_Ga(+1) → Cl_O–Zr_Ga(+2)", "binding_eV": {"HSE06": -0.8}}, {"fermi_level": "mid-gap", "reaction": "Cl_O(+1) + Zr_Ga(+1) → Cl_O–Zr_Ga(+2)", "binding_eV": {"HSE06": -0.8}}, {"fermi_level": "the conduction band's bottom", "reaction": "Cl_O(+1) + Zr_Ga(+1) → Cl_O–Zr_Ga(+2)", "binding_eV": {"HSE06": -0.8}}], "between_neutral_defects_in_HSE06": {"binding_eV": {"HSE06": -0.8}, "with_their_carriers_in_the_crystal": ["Cl_O–Zr_Ga(+2)", "Cl_O(+1)", "Zr_Ga(+1)"]}}, "stable_charges_in_HSE06": [2], "charge_transition_levels": [], "levels_at_or_just_beyond_an_edge_in_HSE06": [{"transition": "(+2/0)", "above_valence_band_eV": {"HSE06": 4.48, "r2SCAN": 3.58}, "below_conduction_band_in_HSE06_eV": -0.29}], "parts_alone": {"Cl_O": {"stable_charges_in_HSE06": [1], "charge_transition_levels": []}, "Zr_Ga": {"stable_charges_in_HSE06": [1], "charge_transition_levels": []}}, "states": [{"method": "HSE06", "charge": 2, "stable_for_fermi_levels_eV": [0.0, 4.18], "net_spin_μB": 0, "structure": "One Cl lies 0.39 Å from a 3-fold site of O, with 2 Ga at 2.40 to 2.41 Å, 1 Zr at 2.64 Å and 9 O at 2.92 to 3.10 Å. One Zr lies between the sites, with 6 O at 1.95 to 2.39 Å and 1 Cl at 2.64 Å. A 4-fold site of Ga is empty, 1.55 Å from the Cl and 1.09 Å from the Zr. Those two atoms are 2.64 Å apart.", "energy_eV": {"HSE06": -924.5}, "of_which_Kumagai_Oba_correction_eV": 0.883, "nearest_atoms": ["Cl 0.58 0.00 1.27", "Zr -0.53 0.00 -1.12", "O -1.16 -1.70 -0.39", "O -1.17 1.70 -0.39", "O 1.38 0.00 -1.59", "O -2.60 0.00 -2.10", "O -0.49 1.39 -3.05", "O -0.49 -1.40 -3.06", "Ga 0.00 1.65 2.90", "Ga 0.02 -1.67 2.92"], "next_state_found": {"method": "HSE06", "higher_by_eV": {"HSE06": 0.07}, "net_spin_μB": 0, "structure": "One Cl lies 0.41 Å from a 3-fold site of O, with 2 Ga at 2.31 to 2.41 Å, 1 Zr at 2.53 Å and 5 O at 2.80 to 2.96 Å. One Zr lies 0.32 Å from a 6-fold site of Ga, with 5 O at 1.98 to 2.14 Å and 1 Cl at 2.53 Å. Those two atoms are 2.53 Å apart."}}, {"method": "HSE06", "charge": 1, "stable_for_fermi_levels_eV": null, "net_spin_μB": 1, "structure": "One Ga lies between the sites, with 3 O at 1.78 to 2.04 Å and 1 Ga at 2.51 Å. One Cl lies 0.38 Å from a 3-fold site of O, with 2 Ga at 2.36 to 2.37 Å, 1 Zr at 2.92 Å and 8 O at 2.93 to 3.01 Å. One Zr lies between the sites, with 6 O at 1.97 to 2.27 Å and 1 Cl at 2.92 Å. A 4-fold site of Ga is empty, 4.39 Å from the Ga, 1.56 Å from the Cl and 1.36 Å from the Zr. A 4-fold site of Ga is empty, 1.20 Å from the Ga, 5.16 Å from the Cl and 2.25 Å from the Zr. The two empty sites are 3.61 Å apart. Its largest moments, in μB, are 0.31 on Ga, 0.11 on Ga and 0.10 on O.", "energy_eV": {"HSE06": -919.572}, "of_which_Kumagai_Oba_correction_eV": 0.295}, {"method": "HSE06", "charge": 0, "stable_for_fermi_levels_eV": null, "net_spin_μB": 0, "structure": "One Ga lies between the sites, with 3 O at 1.82 to 2.04 Å and 1 Ga at 2.32 Å. One Cl lies 0.36 Å from a 3-fold site of O, with 2 Ga at 2.35 Å, 8 O at 2.93 to 3.01 Å and 1 Zr at 3.02 Å. One Zr lies between the sites, with 6 O at 1.98 to 2.30 Å and 1 Cl at 3.02 Å. A 4-fold site of Ga is empty, 4.46 Å from the Ga, 1.58 Å from the Cl and 1.45 Å from the Zr. A 4-fold site of Ga is empty, 1.32 Å from the Ga, 5.19 Å from the Cl and 2.17 Å from the Zr. The two empty sites are 3.61 Å apart.", "energy_eV": {"HSE06": -915.549}, "of_which_Kumagai_Oba_correction_eV": 0}], "search": {"charges_tried": [0, 1, 2, 3, 4, 5, 6], "r2SCAN_relaxations_in_the_small_cell": 487, "r2SCAN_relaxations_in_the_main_cell": 35, "HSE06_relaxations": 11}, "host_crystal": {"lattice": "relaxed in r²SCAN", "primitive_cell_Å": ["0.0000 3.0389 0.0000", "-1.3883 0.0000 5.6397", "6.1273 -1.5195 0.0024"], "atoms_Å": ["Ga 0.7000 0.0000 1.6630", "Ga 4.0390 1.5195 3.9792", "Ga 3.9246 0.0000 1.0480", "Ga 0.8144 1.5195 4.5941", "O 1.1667 0.0000 3.4363", "O 3.5723 1.5195 2.2059", "O 2.0360 0.0000 0.3591", "O 2.7030 1.5195 5.2830", "O 5.0319 0.0000 4.2674", "O -0.2929 1.5195 1.3748"], "static_permittivity_in_r2SCAN_xx_yy_zz": [10.2, 10.4, 12.2], "supercells": {"small": {"atoms": 80, "nearest_image_Å": 9.5}, "main": {"atoms": 170, "nearest_image_Å": 12.6, "matrix": [[-2, -2, -1], [-4, 1, 0], [1, -1, -2]], "k_point": [0.23, -0.188, -0.083]}, "large": {"atoms": 340, "nearest_image_Å": 16.3}}}, "notes_on_the_results": {"notes_with_values_in_HSE06_unless_they_name_another_method": ["Cl_O–Zr_Ga(0) has more of the host's atoms off their sites than at +2, so its further carriers may be held by the rearranged host as much as by the defect.", "In HSE06 the host traps a hole by itself, 0.24 eV from the band's edge, so a further one that a defect holds no more than 0.05 eV deeper isn't counted."]}, "run_times": ["search of many r²SCAN relaxations, four at a time, in the small cell, 11 runs (80 atoms): 818 to 2,400 s each on 16 vCPUs (AMD EPYC).", "r²SCAN relaxation, in the main cell, 36 runs: 52 to 646 s each on 8 vCPUs (AMD EPYC, Intel Xeon).", "HSE06 band edges, in the primitive cell (10 atoms): 16 s on 32 vCPUs (AMD EPYC).", "r²SCAN band edges, in the primitive cell, 2 runs (10 atoms): 4 to 44 s each on 32 vCPUs (AMD EPYC).", "HSE06 relaxation, in the main cell, 12 runs: 7 to 19 s each on one H100.", "r²SCAN relaxation, in the large cell: 58 s on 32 vCPUs (AMD EPYC).", "r²SCAN relaxation, in the large cell, 2 runs: 6 to 7 s each on one H100.", "PBE0 relaxation, in the main cell, 3 runs: 6 to 7 s each on one H100.", "PBE0 band edges, in the primitive cell (10 atoms): 13 s on 32 vCPUs (AMD EPYC)."]}